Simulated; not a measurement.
{"formula": "PdPtCuSn", "space_group": "F-43m", "property": "plasma frequency and Fermi velocity", "method": {"name": "r²SCAN", "program": "The DFT code and BoltzTraP2 26.3.1", "known_error": "In our tests on 28 metals, its plasma frequencies missed the measured ones by 13% in the median and were mostly too high, most of all in the magnets Fe and FeSn, at 1.7 and 2.6 times the measured."}, "notes": ["BoltzTraP2 interpolated the bands from 120 irreducible k-points. The sums over the Fermi surface are at 300 K, without spin–orbit coupling. The plasma frequency is Drude's, unscreened. All electrons are taken to have one mean free path λ, which isn't calculated. Correlations that make electrons heavier are left out."], "structure": {"cell": {"a": 6.284}, "sites": [["Pd", "4a", 0, 0, 0], ["Pt", "4b", 0.5, 0.5, 0.5], ["Cu", "4c", 0.25, 0.25, 0.25], ["Sn", "4d", 0.75, 0.75, 0.75]], "relaxed_in": "r²SCAN", "starting_structure": "a calculated one from the Alexandria database"}, "values": {"plasma_frequency_eV": 7.6, "rms_fermi_velocity_1e5_m_per_s": 9.64, "resistivity_times_mean_free_path_1e-16_ohm_m2": 8.24}, "ground_state": {"method": "r²SCAN", "program": "dft", "energy_above_hull_meV_per_atom": 54, "magnetic_order": "none"}, "notes_on_the_results": {"notes": ["On their own k-mesh, these sums have 0.37 states per eV and atom at the Fermi level."]}, "run_times": {"this_property": ["r²SCAN single point with band energies, 3 runs (4 atoms, 9×9×9 k-mesh): from 12 s (bands at 56 k-points) to 45 s (bands at 320 k-points) on 4 vCPUs (Intel Xeon), summing to 72 s.", "BoltzTraP2, band interpolation and Boltzmann transport, 2 runs (4 atoms, 3 bands): 8 s (56 irreducible k-points) and 9 s (120 irreducible k-points) on 4 vCPUs (AMD EPYC).", "Together these used 5.9 vCPU-minutes."]}}